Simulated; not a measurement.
{"formula": "CuAsF6", "space_group": "C2/m", "property": "effective masses", "method": {"name": "r²SCAN without spin–orbit coupling or phonons, as the bare bands' conductivity masses, averaged over each edge's carriers at 300 K", "program": "The DFT code and BoltzTraP2 26.3.1", "known_error": "Our tests don't cover masses that fail their checks, or that are from a gap under 0.1 eV."}, "notes": ["Carrier masses, by BoltzTraP2 on the DFT code's bands in r²SCAN without spin–orbit coupling, whose gap is 0.06 eV. They are averaged over the carriers in all of a band edge's valleys at 300 K, with one relaxation time. Below, k is in the reciprocal axes of the conventional cell. The figures in these notes are only a guide, and aren't given as values.", "The remaining notes are on the crystal's structure and ground state.", "r²SCAN puts Cu's and Ag's filled d levels too high, so such a compound's gap is typically 1 to 2 eV too narrow, and can close."], "caution": "Some of these results are doubtful; see the notes after them.", "values": {"electron_mass_mₑ": null, "hole_mass_mₑ": null}, "structure": {"cell": {"a": 9.121, "b": 5.528, "c": 5.29, "beta": 124.75}, "sites": [["Cu", "2a", 0, 0, 0], ["As", "2d", 0, 0.5, 0.5], ["F", "4i", 0.2744, 0, 0.3806], ["F", "8j", 0.051, 0.2734, 0.7756]], "relaxed_in": "r²SCAN", "starting_structure": "a calculated one, made by putting other elements into a structure from the Materials Project or the Crystallography Open Database and relaxing it with the learned potential PET-OMat"}, "ground_state": {"method": "r²SCAN", "program": "dft", "energy_above_hull_meV_per_atom": 98, "magnetic_order": "none"}, "notes_on_the_results": {"notes": ["Electrons, whose edge lies at Γ: 0.60 mₑ at 3° from the normal to the bc plane, 0.81 along b and 0.92 at 3° from c, with a harmonic mean of 0.75. Their density-of-states mass, with all bands and valleys, is 0.92 mₑ. At the edge's own wavevector, the next band lies 5.48 eV higher. Among the states within 0.1 eV of the edge, that vertical distance falls to about 5.27 eV.", "Holes, whose edge lies at the zone-boundary point k = (1, 0, 0): 4.40 mₑ along b, 6.33 at 5° from c and 9.30 at 5° from the normal to the bc plane, with a harmonic mean of 6.09. Their band comes within 0.02 eV of that edge at Γ, where the gap counts as direct. Their density-of-states mass, with all bands and valleys, is 17.4 mₑ. At the edge's own wavevector, the next band lies 0.47 eV lower. Among the states within 0.1 eV of the edge, that vertical distance falls to zero.", "With a gap under 0.1 eV the masses are unsure, since a slight error in the levels could close it, or change a light mass greatly."]}, "run_times": {"this_property": ["r²SCAN single point with band energies, 5 runs (8 atoms, 432 k-points): from 7 s (bands at 150 k-points) to 10 s (bands at 260 k-points) on 16 vCPUs (AMD EPYC), summing to 45 s.", "BoltzTraP2, band interpolation and Boltzmann transport (8 atoms, 3 bands, 669 irreducible k-points): 9 s on 4 vCPUs (AMD EPYC).", "Together these used 13 vCPU-minutes."]}}